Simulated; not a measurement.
{"property": "core-level binding energies and their shifts (XPS)", "surface": "bare GaN(10-10)", "species": "SiH4 (silane), after a reaction on the surface. It is split into SiH3 (bonded to the surface's N) and H (bonded to the surface's Ga). Within the adsorbate 1 Si–H bond opened.", "structure_from": "r²SCAN+rVV10 in our DFT code relaxed it, after a search with a learned potential. That search was for the whole adsorbate and met this product on the way, so other products may lie lower, and the barrier to it wasn't calculated. In that functional it lies at -2.53 eV from the clean slab and the free adsorbate.", "series": ["Core levels of the products of the adsorption of the hydrides of Si, P, S and Cl on bare GaN(10-10), changing the element", "Core levels of the products of the adsorption of the chlorosilanes on bare GaN(10-10), changing the number of Cl", "Core levels of the products of the adsorption of the methylsilanes on bare GaN(10-10), changing the number of methyl groups", "Core levels of the products of the adsorption of the compounds SiX4 on bare GaN(10-10), changing the ligands", "Core levels of the products of the adsorption of the compounds MH4 on bare GaN(10-10), changing the central atom M", "Core levels of the products of the adsorption of SiH4 on the bare nonpolar faces of hexagonal semiconductors, changing the compound", "Core levels of the products of the adsorption of SiH4 on GaN(10-10), changing how the surface is ended"], "slab": "The slab was cut from the bulk crystal, with 4 bilayers and a bare, relaxed back. The lowest 2 are held. Here its cell has 48 Ga, 48 N, Si and 4 H in all, on 0.99 nm², which makes 1.01 of the added species per nm².", "definition": "A binding energy is the energy that takes one electron out of that atom's core shell, with the other electrons relaxed and the nuclei held, as in the main line of an X-ray photoelectron spectrum (XPS). It counts from the clean face's vacuum level, with the substrate's own lines held where they are on the clean face, as spectra are aligned in practice. A measured spectrum counts from the sample's Fermi level, and so lies several eV lower, so it's the distances between the lines here, the substrate's included, that compare with one. A shift is this line less the other, so that a positive one is a higher binding energy. Its initial-state part is the change in the depth of the shell's Kohn–Sham level without a hole, and its final-state part is the rest, which is negative where the hole is better screened. Satellites, multiplets and vibrations are left out.", "method": "Plane-wave PAW DFT in VASP 6.6.1, in r²SCAN, HSE06 and PBEsol, all on that one structure, with a cutoff of 450 eV, real-space projectors, Gaussian smearing of 0.05 eV, the Γ point, and the Coulomb kernel cut off across the vacuum. The PAW files are Ga_d, N_GW, Si_GW and H. Each energy is the difference of two self-consistent total energies, with and without the hole (ΔSCF). The hole is spherical and has no spin, and the rest of the core is frozen. The runs have no spin. The electron leaves the slab. Our own classical correction turns the thin slab, with a hole in every cell, into a thick solid with one hole. It treats the hole as a charge in a layered dielectric (after Komsa and Pasquarello, Phys. Rev. Lett. 110, 095505, 2013), whose permittivity is the slab's own answer to a field in r²SCAN. With a hole the bands' fillings are held, with few or no empty bands, so VASP's warnings of too few bands and of their order are expected. The energy is minimised until a step gains under 3 meV, or for at most 16 steps (twice, if those still gain over 30), in PBEsol from the ground state's orbitals, and then in each other functional from the last one's. That aims at the state which grows out of the ground state, though where the hole pulls an empty level down, electrons can drift into it. Charges are Bader's, from critic2, and count the hole's own. They're only a rough guide to a shift, since a hole makes its atom's basin swell, and the border between two atoms of one element moves easily. So a species' gain of Bader electrons overstates what the hole draws from the slab, most of all where its atom is bonded to the surface. A bond here is a distance within about 0.4 Å of the sum of two covalent radii. For H that is 0.3 Å, so a line's fragment may be named without an H that bridges to the surface.", "scale": "The calculation gives only differences, so each functional is made to match one measured line of each element, which no shift depends on: Si 2p3/2 at 107.1 eV in SiH4 gas (our estimate from the 107.3 eV that Ozaki et al., 2016 give for Si 2p, which we take for the doublet's centre); N 1s at 405.52 eV in NH3 gas (as given by Jana and Herbert, 2023); Ga 2p3/2 at 1116.4 eV from the Fermi level in gallium (as given by the X-Ray Data Booklet), with HSE06 made to match r²SCAN on GaMe3 gas instead. ", "known_errors": "Our lab check was on OH, water and small molecules on oxides, half of them on TiO₂. r²SCAN missed 14 measured shifts between two lines of one element in one sample by 0.30 eV on average, or 11% of their mean size (HSE06 by 0.31 eV and PBEsol by 0.29 eV), and by 1.1 at most, and had the right sign in 14 of the 14 of 0.2 eV or more. It missed 4 distances between lines of unlike elements by 0.34 eV on average, or 0.16% (HSE06 by 0.26 eV and PBEsol by 0.53 eV), and by 0.5 at most. That met our own marks. It had no case like this one, with such a species on this sort of substrate, so these values' errors may be larger. The scale of Ga is set in a metallic crystal, and carries over to other materials less well. On such scales r²SCAN's binding energies of gases were off from measurements by -0.1 to +0.1 eV for Sn, -1.2 to -0.3 eV for Ti, -1.1 to -0.3 eV for Cr, +0.3 to +0.4 eV for Fe and +0.2 to +0.9 eV for Co (at most 0.3%), and no other element was tested. A distance between such a line and another element's has that error too, and shifts between like compounds should be surer. On the molecules by which we chose the PAW files, r²SCAN's shifts differed on average from those of all-electron PySCF, whose whole core relaxes, by 0.18 eV for Si (7%; 6 molecules; 0.11 eV in the final-state part alone), 0.04 eV for N (1%; 8 molecules; 0.02 eV in the final-state part alone) and 0.04 eV for Ga (2%; 4 molecules; 0.29 eV in the final-state part alone). In tests on a few insulators and semiconductors, a line moved by 0.03 eV on average and 0.16 at most with the holes twice as far apart, at the same coverage (21 holes, in PBEsol); by 0.03 eV on average and 0.10 at most with a thicker slab (9 holes, in PBEsol); by 0.01 eV on average and 0.08 at most with a finer k-mesh (15 holes, in PBEsol); by 0.03 eV on average and 0.13 at most with a cutoff of 600 eV and exact projectors (9 holes, in r²SCAN). Between our thin slabs of one compound, the distance of the substrate's own lines from each other varies by up to about 0.4 eV (0.7 in SrTiO₃). No shift of a surface species from a free molecule was checked against measurements, and such a one also has the error of the face's vacuum level. The lines are for this coverage, and include the field of the species in the other cells. In three PBEsol tests outside metals, a quarter of the coverage moved a line by 0.14 to 0.37 eV, or 14 to 27% of the species' change to the vacuum level. A line also depends on its structure: bonds 0.02 Å shorter moved one molecule's Hf 4f by 0.22 eV.", "substrate": {"about": "Its own lines are of a hole on one atom near the clean slab's middle, which is only 5 Å under its outermost atoms, moved by their initial-state shifts to the mean of that element's atoms there.", "binding_energy_eV": {"Ga 2p3/2": {"r²SCAN": 1121.56, "HSE06": 1121.52, "PBEsol": 1121.49}, "N 1s": {"r²SCAN": 401.79, "HSE06": 401.79, "PBEsol": 402.08}}, "electronic_permittivity_in_the_slab's_middle_in_r²SCAN": 5.9, "change_of_the_vacuum_level_from_the_clean_face's_in_r²SCAN_eV": -0.11}, "lines": [{"line": "Si 2p3/2", "atom": "Si1", "which_is": "Si in SiH3, bonded to 3 H, and to N of the surface", "atoms_like_it_with_itself": 1, "bond_lengths_ang": {"H": [1.48, 1.48, 1.55], "surface N": [1.73]}, "height_over_the_clean_face's_outermost_heavy_atom_ang": 1.6, "binding_energy_eV": {"r²SCAN": 106.17, "HSE06": 106.2, "PBEsol": 106.11}, "shifts": [{"from": "free SiH4's Si bonded to 4 H", "eV": {"r²SCAN": -0.93, "HSE06": -0.9, "PBEsol": -0.99}, "initial-state_part_in_r²SCAN_eV": 1.18, "final-state_part_in_r²SCAN_eV": -2.11}], "in_r²SCAN": {"bader_charge_without_and_with_the_hole_e": [2.7, 1.95], "species'_gain_of_bader_electrons_with_the_hole": 0.5, "correction_for_the_hole's_images_already_included_eV": 3.33}}, {"line": "N 1s", "atom": "N2", "which_is": "surface N bonded to 3 Ga, and to Si of the species", "atoms_like_it_with_itself": 1, "bond_lengths_ang": {"Ga": [1.97, 1.97, 2.03], "species Si": [1.73]}, "height_over_the_clean_face's_outermost_heavy_atom_ang": 0.0, "binding_energy_eV": {"r²SCAN": 402.41, "HSE06": 402.42, "PBEsol": 402.63}, "shifts": [{"from": "the substrate's own line", "eV": {"r²SCAN": 0.62, "HSE06": 0.63, "PBEsol": 0.55}, "initial-state_part_in_r²SCAN_eV": 0.19, "final-state_part_in_r²SCAN_eV": 0.43}], "in_r²SCAN": {"bader_charge_without_and_with_the_hole_e": [-1.89, -1.51], "correction_for_the_hole's_images_already_included_eV": 3.14}}, {"line": "Ga 2p3/2", "atom": "Ga3", "which_is": "surface Ga bonded to H and 3 N", "atoms_like_it_with_itself": 1, "bond_lengths_ang": {"H": [1.55], "N": [1.95, 1.95, 2.03]}, "height_over_the_clean_face's_outermost_heavy_atom_ang": 0.2, "binding_energy_eV": {"r²SCAN": 1122.02, "HSE06": 1121.97, "PBEsol": 1121.92}, "shifts": [{"from": "the substrate's own line", "eV": {"r²SCAN": 0.46, "HSE06": 0.45, "PBEsol": 0.43}, "initial-state_part_in_r²SCAN_eV": 0.28, "final-state_part_in_r²SCAN_eV": 0.18}], "in_r²SCAN": {"bader_charge_without_and_with_the_hole_e": [1.46, 1.78], "correction_for_the_hole's_images_already_included_eV": 3.11}}], "agreement_of_the_functionals": {"shifts_whose_sign_they_agree_on": 3, "shifts_whose_sign_they_disagree_on": 0, "their_mean_span": "0.07 eV, or 10% of the shifts' mean size"}, "clean_face's_top_atoms'_binding_energies_in_r²SCAN_eV": ["N bonded to 3 Ga, 0.0 Å deep: 400.98", "Ga bonded to 3 N, 0.3 Å deep: 1122.21", "Ga bonded to 4 N, 0.8 Å deep: 1121.22", "N bonded to 4 Ga, 0.9 Å deep: 402.21"], "structure": {"about": "In Å, with z along the outward normal. The atoms with lines are numbered, and the rest of the species and the slab's nearest atoms follow.", "cell_ang": [[10.845, 0.0, 0.0], [-4.937, 9.095, 0.0], [0.0, 0.0, 22.0]], "atoms": ["Si1 0.00 0.00 0.00", "N2 0.32 -0.59 -1.59", "Ga3 1.28 -2.37 -1.49", "H 1.21 0.35 0.77", "H -0.74 1.36 -0.16", "H -0.95 -0.82 0.78", "H 1.45 -2.68 0.03", "N 0.20 -3.64 -2.51", "N 2.93 -2.16 -2.51", "Ga -1.40 -0.86 -2.53", "Ga 1.47 0.70 -2.53", "Ga -1.26 2.31 -1.81", "N 0.51 2.38 -2.54", "N -2.28 0.86 -2.54", "N 3.12 0.87 -1.65", "Ga -3.82 3.72 -2.43", "Ga -1.05 5.23 -2.43", "N -2.44 -2.15 -1.65", "Ga 3.98 -0.71 -1.91", "Ga -1.58 -3.73 -1.91", "N -1.04 -1.38 -4.38", "N 1.72 0.12 -4.38", "N -2.13 3.90 -1.65", "Ga -0.11 -3.09 -4.38", "Ga 2.64 -1.60 -4.38"]}, "run_times": ["the ground state of a slab in VASP, in PBEsol and then r²SCAN and then HSE06, with its answer to a field (101 atoms): 1,622 s on 16 vCPUs (AMD EPYC).", "a core hole of a slab in VASP, in PBEsol and then r²SCAN and then HSE06, 3 runs (101 atoms): 1,004 to 1,089 s each on 16 vCPUs (AMD EPYC, Intel Xeon)."]}